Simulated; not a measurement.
{"series": "MoCl4* → MoCl3* + Cl*, on the clean faces of conductors", "what_changes": "the face", "about": "These values are gathered from the members' own records, and the series may have further members that aren't given here. A pair of members is compared in the methods that have both. The methods disagree on it if two put it in opposite orders, each by more than any stated margin, and it's otherwise too close to tell if one is within that margin. Signs are counted likewise. A percentage is null where the mean size is within the margin. Agreement between methods doesn't show that they're right.", "quantities": [{"quantity": "the reaction's energy, in eV", "methods_and_checks": ["Plane-wave PAW DFT. rev-vdW-DF2 made the structures and vibrations, from starts that learned potentials proposed, and r²SCAN+rVV10, optB88-vdW and RPBE are single points on those structures. optB88-vdW is close kin to rev-vdW-DF2, so their agreement shows little, and RPBE has no dispersion, so it binds large fragments too weakly. A star marks what is adsorbed. Each fragment is alone in its cell on a clean face, where a film that grows is crowded and rough. Energies are electronic, with no zero-point energy unless they say so. Against 9 binding energies of H, O and small molecules on Ru, Rh and Ir, derived from measurements, the mean absolute error was 0.33 eV (29% of the mean size) in rev-vdW-DF2, 0.49 (43%) in r²SCAN+rVV10, 0.33 (29%) in optB88-vdW and 0.29 (25%) in RPBE. In rev-vdW-DF2, all of them were too strong. RPBE's error is mostly that of NH₃ and two alkanes, which it binds too weakly or not at all. In rev-vdW-DF2, 7 differences between them of over 0.2 eV (0.61 on average) were 25% off, and 100% had the right sign. So rev-vdW-DF2 missed our pass mark (0.2 eV and 25%, with differences under 50% off and 85% right in sign). Trends between faces are barely tested. No measured case had a halogen, a precursor or a large ligand, or was on Mo or a compound. In all 26 whole reactions that were checked against tabulated enthalpies (of metal halides, carbonyls and RuO₄), all four methods put the way from the gaseous precursor to the film too far uphill, by a mean 1.6 to 1.9 eV a molecule (47% to 57% of the mean size). Their spread doesn't show this error, and how it's shared among the steps is unknown."], "members": [{"member": "Mo(110)", "rev-vdW-DF2": 0.23, "r²SCAN+rVV10": 0.25, "optB88-vdW": 0.23, "RPBE": 0.02}, {"member": "Mo(111)", "rev-vdW-DF2": -2.11, "r²SCAN+rVV10": -2.27, "optB88-vdW": -2.0, "RPBE": -2.28}, {"member": "Mo₃Si(110)", "rev-vdW-DF2": -0.46, "r²SCAN+rVV10": -0.47, "optB88-vdW": -0.4, "RPBE": -0.43}, {"member": "Mo₅Si₃(110)", "note": "MoCl4* is 0.79 eV higher in rev-vdW-DF2 in the lowest pose found with no bond past the usual limit.", "rev-vdW-DF2": -1.36, "r²SCAN+rVV10": -1.41, "optB88-vdW": -1.38, "RPBE": -1.33}, {"member": "hexagonal MoSi₂(10-11)", "note": "MoCl4* moves an atom of the slab by 0.96 Å, so it doesn't simply lie on the face as that was cut. MoCl3* moves an atom of the slab by 0.91 Å, so it doesn't simply lie on the face as that was cut.", "rev-vdW-DF2": -1.05, "r²SCAN+rVV10": -1.05, "optB88-vdW": -1.09, "RPBE": -0.85}, {"member": "tetragonal MoSi₂(110)", "rev-vdW-DF2": 0.39, "r²SCAN+rVV10": 0.32, "optB88-vdW": 0.33, "RPBE": 0.2}, {"member": "tetragonal MoSi₂(112)", "rev-vdW-DF2": -2.12, "r²SCAN+rVV10": -2.17, "optB88-vdW": -1.99, "RPBE": -2.29}, {"member": "β-Mo₂N(001)", "note": "MoCl4* has a moment in r²SCAN+rVV10 that differs from rev-vdW-DF2's by over 2 μB, so that energy may include the slab's own magnetism.", "rev-vdW-DF2": 0.16, "r²SCAN+rVV10": 0.51, "optB88-vdW": 0.29, "RPBE": 0.21}], "agreement": {"margin": 0.05, "all methods but RPBE": {"on_each_member's_sign": {"agree": 8, "disagree": 0}, "on_each_pair's_order": {"agree": 25, "disagree": 2, "too_close_to_tell": 1}}, "all methods": {"on_each_member's_sign": {"agree": 7, "disagree": 0, "too_close_to_tell": 1}, "on_each_pair's_order": {"agree": 25, "disagree": 2, "too_close_to_tell": 1}}, "r²SCAN+rVV10 against rev-vdW-DF2": {"on_each_member's_sign": {"agree": 8, "disagree": 0}, "on_each_pair's_order": {"agree": 25, "disagree": 2, "too_close_to_tell": 1}, "mean_difference": 0.00375, "mean_absolute_difference_as_percent_of_the_mean_size": 9.0, "mean_absolute_difference_in_changes_between_members_as_percent_of_their_mean_size": 12.2}, "optB88-vdW against rev-vdW-DF2": {"on_each_member's_sign": {"agree": 8, "disagree": 0}, "on_each_pair's_order": {"agree": 25, "disagree": 1, "too_close_to_tell": 2}, "mean_difference": 0.0388, "mean_absolute_difference_as_percent_of_the_mean_size": 7.0, "mean_absolute_difference_in_changes_between_members_as_percent_of_their_mean_size": 7.6}, "RPBE against rev-vdW-DF2": {"on_each_member's_sign": {"agree": 7, "disagree": 0, "too_close_to_tell": 1}, "on_each_pair's_order": {"agree": 25, "disagree": 1, "too_close_to_tell": 2}, "mean_difference": -0.0537, "mean_absolute_difference_as_percent_of_the_mean_size": 13.3, "mean_absolute_difference_in_changes_between_members_as_percent_of_their_mean_size": 14.1}}}, {"quantity": "the barrier, as the rise from the reactants to the highest of them, the top and the products, in eV", "methods_and_checks": ["Plane-wave PAW DFT. rev-vdW-DF2 made the structures and vibrations, from starts that learned potentials proposed, and r²SCAN+rVV10, optB88-vdW and RPBE are single points on those structures. optB88-vdW is close kin to rev-vdW-DF2, so their agreement shows little, and RPBE has no dispersion, so it binds large fragments too weakly. A star marks what is adsorbed. Each fragment is alone in its cell on a clean face, where a film that grows is crowded and rough. Energies are electronic, with no zero-point energy unless they say so. Against 15 barriers of small molecules on Ru, Rh, Ir and NiAl, derived from measurements (three are those of functionals that match molecular beams, one of them RPBE), the mean absolute error was 0.41 eV (46% of the mean size) in rev-vdW-DF2, 0.50 (55%) in r²SCAN+rVV10, 0.35 (39%) in optB88-vdW and 0.16 (18%) in RPBE. On average rev-vdW-DF2 put the 7 from the gas 0.56 eV (77%) too low, the 5 splittings on the surface 0.29 eV (31%) too low and the 3 recombinations 0.28 eV (22%) too high. In rev-vdW-DF2, 29 differences between them of over 0.2 eV (0.87 on average) were 58% off, and 86% had the right sign. So rev-vdW-DF2 missed our pass mark (0.2 eV and 25%, with differences under 50% off and 85% right in sign). RPBE met it. Trends between faces are barely tested. No measured case had a halogen, a precursor or a large ligand, or was on Mo or a silicide. In all 26 whole reactions that were checked against tabulated enthalpies (of metal halides, carbonyls and RuO₄), all four methods put the way from the gaseous precursor to the film too far uphill, by a mean 1.6 to 1.9 eV a molecule (47% to 57% of the mean size). Their spread doesn't show this error, and how it's shared among the steps is unknown."], "members": [{"member": "Mo(110)", "note": "On PET-MAD the molecule broke as it landed in 63 of 64 tries, so it probably also has a faster way to split than this one.", "rev-vdW-DF2": 0.23, "r²SCAN+rVV10": 0.25, "optB88-vdW": 0.23, "RPBE": 0.16}, {"member": "Mo(111)", "note": "The saddle's mode hardly changes the reacting Mo–Cl distance, so it's mainly another motion, such as a turn, a slide or an approach to the slab. Further bonds part past its top. On PET-MAD the molecule broke as it landed in 102 of 112 tries, so it probably also has a faster way to split than this one.", "rev-vdW-DF2": 0.07, "r²SCAN+rVV10": 0.06, "optB88-vdW": 0.1, "RPBE": 0.11}, {"member": "Mo(321)", "note": "Further bonds part past its top. On PET-MAD the molecule broke as it landed in 82 of 112 tries, so it probably also has a faster way to split than this one.", "rev-vdW-DF2": 0.06, "r²SCAN+rVV10": 0.05, "optB88-vdW": 0.07, "RPBE": 0.13}, {"member": "Mo₃Si(110)", "note": "On PET-MAD the molecule broke as it landed in 41 of 112 tries, so it probably also has a faster way to split than this one.", "rev-vdW-DF2": 0.12, "r²SCAN+rVV10": 0.12, "optB88-vdW": 0.17, "RPBE": 0.19}, {"member": "Mo₅Si₃(110)", "note": "MoCl4* is 0.79 eV higher in rev-vdW-DF2 in the lowest pose found with no bond past the usual limit. On PET-MAD the molecule broke as it landed in 58 of 112 tries, so it probably also has a faster way to split than this one.", "rev-vdW-DF2": 0.02, "r²SCAN+rVV10": 0.02, "optB88-vdW": 0.01, "RPBE": 0.01}, {"member": "hexagonal MoSi₂(10-11)", "note": "MoCl4* moves an atom of the slab by 0.96 Å, so it doesn't simply lie on the face as that was cut. MoCl3* moves an atom of the slab by 0.91 Å, so it doesn't simply lie on the face as that was cut. The top moves an atom of the slab by 0.87 Å, so it doesn't simply lie on the face as that was cut. ", "rev-vdW-DF2": 0.07, "r²SCAN+rVV10": 0.19, "optB88-vdW": 0.01, "RPBE": 0.17}, {"member": "tetragonal MoSi₂(110)", "rev-vdW-DF2": 0.67, "r²SCAN+rVV10": 0.59, "optB88-vdW": 0.63, "RPBE": 0.57}, {"member": "tetragonal MoSi₂(112)", "note": "On PET-MAD the molecule broke as it landed in 25 of 112 tries, so it probably also has a faster way to split than this one.", "rev-vdW-DF2": 0.05, "r²SCAN+rVV10": 0.02, "optB88-vdW": 0.04, "RPBE": 0.0}, {"member": "β-Mo₂N(001)", "note": "MoCl4* has a moment in r²SCAN+rVV10 that differs from rev-vdW-DF2's by over 2 μB, so that energy may include the slab's own magnetism. On PET-MAD the molecule broke as it landed in 63 of 112 tries, so it probably also has a faster way to split than this one.", "rev-vdW-DF2": 0.53, "r²SCAN+rVV10": 0.9, "optB88-vdW": 0.65, "RPBE": 0.64}], "agreement": {"margin": 0.05, "all methods but RPBE": {"on_each_member's_sign": {"agree": 5, "disagree": 0, "too_close_to_tell": 4}, "on_each_pair's_order": {"agree": 23, "disagree": 4, "too_close_to_tell": 9}}, "all methods": {"on_each_member's_sign": {"agree": 5, "disagree": 0, "too_close_to_tell": 4}, "on_each_pair's_order": {"agree": 19, "disagree": 4, "too_close_to_tell": 13}}, "r²SCAN+rVV10 against rev-vdW-DF2": {"on_each_member's_sign": {"agree": 6, "disagree": 0, "too_close_to_tell": 3}, "on_each_pair's_order": {"agree": 23, "disagree": 1, "too_close_to_tell": 12}, "mean_difference": 0.0422, "mean_absolute_difference_as_percent_of_the_mean_size": 35.2, "mean_absolute_difference_in_changes_between_members_as_percent_of_their_mean_size": 52.4}, "optB88-vdW against rev-vdW-DF2": {"on_each_member's_sign": {"agree": 6, "disagree": 0, "too_close_to_tell": 3}, "on_each_pair's_order": {"agree": 23, "disagree": 0, "too_close_to_tell": 13}, "mean_difference": 0.01, "mean_absolute_difference_as_percent_of_the_mean_size": 18.1, "mean_absolute_difference_in_changes_between_members_as_percent_of_their_mean_size": 24.6}, "RPBE against rev-vdW-DF2": {"on_each_member's_sign": {"agree": 7, "disagree": 0, "too_close_to_tell": 2}, "on_each_pair's_order": {"agree": 19, "disagree": 1, "too_close_to_tell": 16}, "mean_difference": 0.0178, "mean_absolute_difference_as_percent_of_the_mean_size": 34.1, "mean_absolute_difference_in_changes_between_members_as_percent_of_their_mean_size": 37.7}}}]}